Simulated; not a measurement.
{"formula": "Na3Bi2PuS6", "space_group": "C2/m", "property": "refractive index and optical absorption", "method": {"name": "r²SCAN by independent particles, moved to HSE06's gap, without excitons, local fields, phonons or spin–orbit coupling", "program": "dft", "known_error": "We have no test on magnets, and in our tests on 54 other crystals with direct gaps over 1.2 eV, it missed the refractive index measured below the gap by 3% on average."}, "notes": ["Spin–orbit coupling, which is left out, splits a partly filled f shell, and may change the gap and this spectrum markedly.", "The onsets share the error of HSE06's gap. We have no test on such magnets, and in our tests on four magnetic dioxides of actinides HSE06 missed the measured gap by 0.3 eV on average.", "The remaining notes are on the crystal's structure and ground state.", "A partly filled 5f shell has several states in r²SCAN, and a calculation can end in one that is up to 0.1 eV per atom above the lowest, with another gap and another ranking of the magnetic orders.", "r²SCAN puts the filled 5f levels of plutonium too high and the empty ones too low, so the real gap may be much wider than r²SCAN's.", "The ground state's two gaps alone don't show whether spin–orbit coupling has inverted the bands.", "With spin–orbit coupling a gap in r²SCAN is usually too narrow, unless the bands are inverted, so it needn't be nearer the real one than the gap without.", "r²SCAN can choose the wrong magnetic order, or give one to a crystal that really has none."], "caution": "Some of these results are doubtful; see the notes after them.", "structure": {"cell": {"a": 7.043, "b": 12.207, "c": 7.081, "beta": 109.34}, "sites": [["Na", "2a", 0, 0, 0], ["Na", "4g", 0, 0.3297, 0], ["Bi", "4h", 0, 0.1661, 0.5], ["Pu", "2d", 0, 0.5, 0.5], ["S", "4i", 0.2473, 0, 0.7358], ["S", "8j", 0.2447, 0.3341, 0.7364]], "relaxed_in": "r²SCAN", "starting_structure": "a calculated one from the Alexandria database"}, "values": {"refractive_index_at_long_wavelengths": 2.41, "electronic_permittivity": 5.82, "refractive_index_at_589_nm": 2.52, "refractive_index_at_589_nm_by_polarisation": {"perpendicular to the ab plane": 2.39, "at 37° from b": 2.58, "at 37° from a": 2.59}, "birefringence_at_long_wavelengths": 0.165, "birefringence_at_589_nm": 0.195, "abbe_number": 18, "onset_of_direct_absorption_at_1_per_μm_eV": 3.71, "onset_above_band_gap_eV": 1.02, "onset_of_direct_absorption_at_10_per_μm_eV": 4.54, "direct_absorption_at_589_nm_per_μm": 0, "efficiency_of_an_ideal_solar_cell_0.5_μm_thick_by_direct_absorption_percent": 1.0}, "ground_state": {"method": "r²SCAN", "program": "dft", "energy_above_hull_meV_per_atom": 0, "magnetic_order": "antiferromagnetic"}, "notes_on_the_results": {"notes": ["Every transition is moved up by 1.79 eV, which makes the least direct gap 2.82 eV, as in HSE06. The band gap in HSE06 is 2.69 eV, and without phonons nothing is absorbed between the two.", "The transition across r²SCAN's least direct gap is forbidden or nearly so: its Kane energy 2|p|²/m is under 0.01 eV. The first transition at that point whose mean Kane energy is 1 eV or more lies 2.37 eV higher.", "Direct absorption that is under 1 per μm, but can still matter in a thick piece, begins at the least direct gap of 2.82 eV.", "Some polarisation reaches 1 per μm at 3.68 eV, and at 4.06 eV all of them do, a spread of 0.38 eV. The first polarisation lies at 31° from b and the last at 31° from c, 53° apart. In between, the strongest absorption falls back to 1.1 per μm, at 3.85 eV.", "Up to 10 eV, the mean ε₂, smoothed by 0.1 eV, has peaks of 17 at 6.0 eV and 5.6 at 9.5 eV.", "Sunlight (AM1.5G) offers 4.1 mA/cm² above the band gap of 2.69 eV, of which a film 500 nm thick on a mirror, with no reflection at its front, absorbs 0.5 by direct transitions. With only the radiative loss of a perfect absorber with that gap, a film's efficiency would be 1.0%. That is as uncertain as the absorption near the edge.", "The shift exceeds the gap that it corrects, so the strength of the absorption near the edge is uncertain. Where that absorption is strong, the index is uncertain too, even at long wavelengths. In a magnet one shift for all transitions is crude, and those within an ion's own shell, which colour many such crystals, are missing. Its magnetic order, with its orbitals, has less symmetry than the given structure, and so adds to any difference between polarisations. Domains, or warmth, would average that part out. With Bi and Pu, spin–orbit coupling could lower the edge by anything from almost nothing to about 1.2 eV, and no value from this spectrum is corrected for that. If p, d or f levels of Bi and Pu form a band edge, spin–orbit coupling mixes them, which can brighten a weak or forbidden transition, though not one that parity forbids, and can shrink the spread between polarisations. r²SCAN misplaces the f levels of Pu, so the transitions from or to them are unreliable.", "The remaining notes are on the crystal's structure and ground state.", "The ground state's moments on plutonium are the spins alone, without the orbital moments that spin–orbit coupling brings. The real moments on plutonium, and their order, may be quite different, or they may vanish."]}, "run_times": {"this_property": ["HSE06 single point with band energies, 2 runs (24 atoms, 18 k-points, bands at 9 k-points, spin-polarised): 13 to 14 min each on 32 vCPUs (Intel Xeon).", "PBEsol+U single point, 2 runs (24 atoms, 4 k-points, spin-polarised): 15 s to 2.6 min each on 4 vCPUs (Intel Xeon).", "PBEsol+U search for the lowest filling of the orbitals (24 atoms, 4 k-points, spin-polarised, light settings): 2.8 min on 4 vCPUs (Intel Xeon).", "r²SCAN single point with independent-particle optics, with its SCF unconverged (24 atoms, 96 k-points, 130 empty bands, spin-polarised): 5.3 min on 16 vCPUs (Intel Xeon).", "r²SCAN single point with independent-particle optics (24 atoms, 96 k-points, 130 empty bands, k·p interpolation between the k-points, spin-polarised): 34 min on 32 vCPUs (Intel Xeon).", "r²SCAN single point with independent-particle optics (24 atoms, 96 k-points, 1 k-point for the optics, 60 empty bands, spin-polarised): 15 min on 16 vCPUs (Intel Xeon).", "Together these used 38 vCPU-hours."]}}